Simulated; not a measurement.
{"title": "Diffusion of O through HfB₂, as an interstitial", "series": ["Light impurities in HfB₂, between the sites", "O in conducting borides, oxides and phosphides, between the sites"], "method": "Plane-wave PAW DFT in VASP 6.6.1, in a neutral periodic cell of the ideal crystal, of fixed size, with no spin–orbit coupling. The supercells have no spin, though PBEsol tested the guest's main structures for a moment. The learned potentials PET-OMat-S 1.0 and PET-MAD-S 1.6 proposed structures and shaped the optimiser's steps, and give none of the values. r²SCAN relaxed them with quicker settings: a coarse 2×2×2 k-mesh, a smearing of 0.2 eV, a cutoff of 400 eV, and softer PAW datasets, some with fewer semicore shells. Those also gave the guest's force constants, by central differences with the host held still. Its final energies are single points at 500 eV, with the recommended or harder datasets, on a 5×5×4 mesh in the coarse mesh's density (Harris's energy), extrapolated from a smearing of 0.1 eV to none. For those each structure was given any symmetry that it had within 0.1 Å, and stretched to those datasets' lattice, which was relaxed at 800 eV. r²SCAN+rVV10, PBEsol and RPBE gave single points at those structures on the coarse mesh, stretched to each one's own lattice (for r²SCAN+rVV10 only to first order, by the pressure), and take r²SCAN's correction for the mesh and its force constants. Each relaxed its own gases and elements.", "search": "Between them the potentials found 12 forms and tried 122 paths. r²SCAN's runs on those that could matter numbered 8 for single points, 2 for relaxations and 3 for searches for saddles. Each new saddle that converged was followed down to its ends. Twenty random cases were searched again, harder and from another seed but with the same potentials. They gave no path that was over 0.02 eV (1%) lower. The guest may push out a host atom that stays near, but the crystal has no other defect. In a real film, grain boundaries are often much faster than the lattice.", "definitions": "A migration barrier is the highest saddle of the lowest path found on which the guest can travel without end in those directions, over its lowest form. Directions are on the conventional cell's three axes. The diffusivity is a lone interstitial's, from harmonic transition-state theory for each hop found, summed over the crystal's network of them. It counts only the guest's own vibrations, and leaves out the host's, tunnelling, recrossing, expansion, melting and changes of phase. The theory fails where a barrier is under a few kT, and an error of 0.1 eV is 0.75 decades at 400 °C. The activation energy and D₀ are those of the tangent to ln D against 1/kT. The permeability is the interstitials' steady flux times a film's thickness, with 1 bar of each named gas on one side and no guest on the other. It assumes a dilute solution, surfaces in equilibrium with the gases, and that no compound of the guest forms, so under a reactive gas it's only a coefficient, to be scaled down to the guest's real activity. A relaxation volume is the defect's swelling of the crystal at a fixed shape: the rise in the cell's pressure times its volume, over the bulk modulus for an even scaling of the perfect crystal. A free crystal's can differ much where the crystal is anisotropic or its atoms shift under pressure, and a small one even in sign. The strain energy is roughly what the even swelling would release, and hasn't been taken off.", "known_errors": "The main method was set against measurements of B, C, N or O in compounds: 1 of its activation energies was off by 8% (0.17 eV too high). That had too few cases for a verdict. Any other quantity here is unchecked. In tests, a still finer mesh moved barriers by up to 0.04 eV (3%) in eight cases, harder datasets at 600 eV by up to 0.01 eV (1%) in six, and a self-consistent density by as much in five. The fine mesh's own correction can be 0.2 eV (about 10%), so the path that the coarse one chose may not be quite the lowest. The cell's size wasn't tested. Relaxation volumes come from the coarse mesh, and were up to 12% off for five interstitials, and probably about 20% for copper's vacancy, though one doubtful test gave 50%. A hop that seemed to lie well under the highest had only one single point, which can miss its top.", "host": {"name": "HfB₂", "structure": "AlB₂ type", "space_group": "P6/mmm (191)", "r²SCAN lattice constants, Å": [3.136, 3.136, 3.481], "r²SCAN bulk modulus, under a uniform stretch with no relaxation, GPa": 262, "supercell": "192 sites, about 13 Å or more from their images", "formation energy, eV per atom": {"r²SCAN": -1.09, "r²SCAN+rVV10": -1.11, "PBEsol": -1.08, "RPBE": -0.98}, "r²SCAN mean Bader charges, e": {"Hf": 1.64, "B": -0.82}}, "traps": "In r²SCAN, the B vacancy binds this guest by 2.92 eV. In r²SCAN, the Hf vacancy binds this guest by 1.74 eV. With vacancies in equilibrium, r²SCAN has at most about 10^-1 of the guests as interstitials at 400 °C. So a measured diffusivity would be that much lower, unless the guest moves faster with vacancies, which wasn't calculated. Such traps lower the effective diffusivity, but not the steady permeation by interstitials.", "values": {"migration barrier in all three dimensions, eV": {"static": {"r²SCAN": 1.05, "r²SCAN+rVV10": 1.05, "PBEsol": 0.99, "RPBE": 0.97}, "with zero-point energies": {"r²SCAN": 1.01, "r²SCAN+rVV10": 1.01, "PBEsol": 0.95, "RPBE": 0.93}}, "agreement": "r²SCAN, r²SCAN+rVV10, PBEsol and RPBE put the lowest static barrier from 0.97 to 1.05 eV, a spread of 8% of r²SCAN's value.", "diffusivity in the fastest direction": {"direction, in r²SCAN at 400 °C": "along [0 0 1]", "log₁₀ D, with D in m²/s": {"100 °C": {"r²SCAN": -20.0, "r²SCAN+rVV10": -20.0, "PBEsol": -19.1, "RPBE": -18.8}, "400 °C": {"r²SCAN": -13.8, "r²SCAN+rVV10": -13.8, "PBEsol": -13.3, "RPBE": -13.2}, "800 °C": {"r²SCAN": -10.9, "r²SCAN+rVV10": -10.9, "PBEsol": -10.6, "RPBE": -10.6}}, "activation energy at 400 °C, eV": {"r²SCAN": 1.02, "r²SCAN+rVV10": 1.02, "PBEsol": 0.96, "RPBE": 0.94}, "log₁₀ D₀ at 400 °C, with D₀ in m²/s": {"r²SCAN": -6.1, "r²SCAN+rVV10": -6.1, "PBEsol": -6.1, "RPBE": -6.2}}, "diffusivity in the slowest direction": {"direction, in r²SCAN at 400 °C": "within the (0 0 1) plane", "log₁₀ D, with D in m²/s": {"100 °C": {"r²SCAN": -20.7, "r²SCAN+rVV10": -20.8, "PBEsol": -19.9, "RPBE": -19.6}, "400 °C": {"r²SCAN": -14.5, "r²SCAN+rVV10": -14.5, "PBEsol": -14.0, "RPBE": -13.8}, "800 °C": {"r²SCAN": -11.6, "r²SCAN+rVV10": -11.6, "PBEsol": -11.3, "RPBE": -11.2}}, "activation energy at 400 °C, eV": {"r²SCAN": 1.04, "r²SCAN+rVV10": 1.04, "PBEsol": 0.98, "RPBE": 0.96}, "log₁₀ D₀ at 400 °C, with D₀ in m²/s": {"r²SCAN": -6.7, "r²SCAN+rVV10": -6.7, "PBEsol": -6.7, "RPBE": -6.7}}, "log₁₀ of the permeability in the fastest direction, in atoms m⁻¹ s⁻¹": {"under O₂": {"100 °C": {"r²SCAN": -21.7, "r²SCAN+rVV10": -20.5, "PBEsol": -20.8, "RPBE": -26.4}, "400 °C": {"r²SCAN": -4.1, "r²SCAN+rVV10": -3.4, "PBEsol": -3.6, "RPBE": -6.7}, "800 °C": {"r²SCAN": 4.1, "r²SCAN+rVV10": 4.5, "PBEsol": 4.4, "RPBE": 2.5}}, "under H₂O and H₂": {"100 °C": {"r²SCAN": -50.0, "r²SCAN+rVV10": -48.8, "PBEsol": -51.2, "RPBE": -53.1}, "400 °C": {"r²SCAN": -18.6, "r²SCAN+rVV10": -17.9, "PBEsol": -19.3, "RPBE": -20.4}, "800 °C": {"r²SCAN": -4.0, "r²SCAN+rVV10": -3.5, "PBEsol": -4.4, "RPBE": -5.1}}}}, "the lowest form, in r²SCAN": {"form": "The guest lies 1.28 Å from the nearest site, which is one of B.", "guest's nearest atoms' distances, Å": {"B": [1.43]}, "guest's Bader charge, e": -1.52, "guest's Bader volume, Å³": 7.8, "quanta of the guest's vibrations, meV": [88, 88, 92], "relaxation volume, Å³": 11.5, "strain energy of the fixed cell, eV": 0.06, "atoms around the guest (x y z from it, Å)": "B 0.00 0.00 -1.43; Hf 0.00 -1.93 0.50; Hf 1.67 0.96 0.50; Hf -1.67 0.96 0.50; B 0.00 0.00 2.37; B 0.00 1.91 -1.43; B -1.66 -0.96 -1.43; B 1.66 -0.96 -1.43; B 0.00 1.80 2.22; B -1.56 -0.90 2.22; B 1.56 -0.90 2.22; B -1.58 -2.72 -1.30; B 1.57 2.73 -1.30; B -1.57 2.73 -1.30; B -3.15 -0.01 -1.30; B 1.58 -2.72 -1.30; B 3.15 -0.01 -1.30"}, "the highest saddle for travel in all three dimensions, in r²SCAN": {"on a hop in which": "the guest moves 1.14 Å", "form": "The guest lies 1.1 Å from the nearest site, which is one of B.", "guest's nearest atoms' distances, Å": {"B": [1.42, 1.73]}, "guest's Bader charge, e": -1.6, "guest's Bader volume, Å³": 8.2, "quanta of the guest's vibrations across the path, meV": [92, 102], "relaxation volume, Å³": 11.2, "strain energy of the fixed cell, eV": 0.05, "atoms around the guest (x y z from it, Å)": "B -0.57 -0.33 1.26; B 1.20 0.69 1.04; Hf -0.45 1.73 -0.88; Hf 1.28 -1.25 -0.88; Hf -1.97 -1.14 -0.72; B -2.09 0.67 1.11; B -0.47 -2.14 1.11; B -0.41 -0.24 -2.60; B 1.15 0.67 -2.51; B 2.70 -0.24 0.98; B 1.14 2.46 0.98; Hf -0.43 1.57 2.77; Hf 1.14 -1.16 2.77; B -1.97 0.66 -2.50; B -0.41 -2.04 -2.50; Hf 2.73 1.58 -0.78; B -1.99 2.47 1.00; B 1.14 -2.96 1.00"}, "path": {"about": "These hops can be repeated without end, with any steps between forms that differ by under 0.35 Å, which are taken to have no barrier and aren't listed. Energies here are r²SCAN's with the quicker settings, which can be 0.1 eV or more off, over form A, which is the lowest. A form with no energy wasn't fully relaxed in DFT, and its shape may be a learned potential's.", "forms": {"A": {"energy, eV": 0.0, "form": "The guest lies 1.28 Å from the nearest site, which is one of B.", "guest's nearest atoms' distances, Å": {"B": [1.43]}}, "B": {"energy, eV": 0.18, "form": "The guest lies 1.08 Å from the nearest site, which is one of B.", "guest's nearest atoms' distances, Å": {"B": [1.41, 1.41]}}}, "hops": [{"from": "A", "to": "B", "in which": "the guest moves 1.14 Å", "top, eV": 1.08}, {"from": "B", "to": "A", "in which": "the guest moves 1.14 Å", "top, eV": 1.08}]}, "run_times": ["a perfect crystal, relaxed in r²SCAN in VASP, 4 runs (2 to 12 atoms): 81 to 417 s each on 32 vCPUs (AMD EPYC, Intel Xeon).", "a perfect crystal, relaxed in PBEsol in VASP, 3 runs (2 to 12 atoms): 150 to 209 s each on 32 vCPUs (AMD EPYC, Intel Xeon).", "a perfect crystal, relaxed in RPBE in VASP, 3 runs (2 to 12 atoms): 75 to 324 s each on 32 vCPUs (AMD EPYC, Intel Xeon).", "a perfect crystal, relaxed in r²SCAN+rVV10 in VASP, 3 runs (2 to 12 atoms): 158 to 400 s each on 32 vCPUs (AMD EPYC, Intel Xeon).", "a reference gas, relaxed in r²SCAN in VASP, with its vibrations, 3 runs (2 to 3 atoms): 197 to 478 s each on 16 vCPUs (AMD EPYC).", "a reference gas, relaxed in PBEsol in VASP, with its vibrations, 3 runs (2 to 3 atoms): 195 to 297 s each on 16 vCPUs (AMD EPYC, Intel Xeon).", "a reference gas, relaxed in RPBE in VASP, with its vibrations, 3 runs (2 to 3 atoms): 90 to 297 s each on 16 vCPUs (AMD EPYC, Intel Xeon).", "a reference gas, relaxed in r²SCAN+rVV10 in VASP, with its vibrations, 3 runs (2 to 3 atoms): 550 to 1,077 s each on 16 vCPUs (AMD EPYC).", "single points in r²SCAN and r²SCAN+rVV10 in VASP, with Bader charges by critic2, and r²SCAN's levels on the fine mesh, 4 runs (192 to 193 atoms): 2,950 to 10,131 s each on 32 vCPUs (AMD EPYC).", "a PBEsol single point in VASP, on the coarse mesh, 4 runs (192 to 193 atoms): 1,071 to 3,324 s each on 16 vCPUs (AMD EPYC, Intel Xeon).", "a RPBE single point in VASP, on the coarse mesh, 4 runs (192 to 193 atoms): 1,107 to 2,111 s each on 16 vCPUs (AMD EPYC).", "a search for forms and paths with the learned potential PET-OMat-S 1.0, which only proposes structures (193 atoms): 2,655 s on 8 vCPUs (Intel Xeon).", "a search for forms and paths with the learned potential PET-MAD-S 1.6, which only proposes structures (193 atoms): 6,958 s on 8 vCPUs (AMD EPYC).", "the choice of the next runs, with any further paths from the learned potential PET-OMat-S 1.0, 4 runs: 1 to 255 s each on 4 vCPUs (AMD EPYC, Intel Xeon).", "a r²SCAN single point in VASP, to screen a proposed structure, 8 runs (193 atoms): 1,047 to 2,451 s each on 16 vCPUs (AMD EPYC).", "a r²SCAN relaxation in VASP, with the guest's force constants, 2 runs (193 atoms): 3,222 to 3,971 s each on 32 vCPUs (AMD EPYC).", "a r²SCAN search for a saddle in VASP, with the guest's force constants and a descent to its ends, 3 runs (193 atoms): 7,412 to 9,339 s each on 32 vCPUs (AMD EPYC).", "PBEsol single points in VASP, with and without spin, 2 runs (193 atoms): 1,943 to 3,009 s each on 16 vCPUs (AMD EPYC, Intel Xeon)."]}